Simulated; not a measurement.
{"formula": "NaBiF4", "space_group": "P4/mmm", "property": "orbital make-up of the electronic states", "method": {"name": "r²SCAN, with Löwdin's projections of the states", "program": "our DFT code", "known_error": "In our tests on 61 crystals, our DFT code and VASP agreed within 0.05 eV on a centre and 1 point on a share nine times in ten, but another choice of orbitals often changes a share by 10 to 60% of itself, and typically moves a centre by 0.1 eV, or by 0.3 for an early metal's d and 0.7 for a metal's p."}, "notes": ["Our DFT code projects the states on free atoms' orbitals, made orthogonal by Löwdin's method, and our own script averages over energy, so counts and shares are approximate.", "A shell's centre is the mean energy of the middle 80% of its filled states, over all its element's atoms, and its marks are the means around their 10% and 90% points. Its count includes its share of the bonds, so a formally empty shell has one too.", "What a shell has below the lowest energy that is counted, as in the 2s bands of N, O and F, is left out, so its count can be short.", "Energies are from the valence-band top, and states are counted down to −12 eV, or −17 for Bi 6s. A shell may have gaps between its marks, so its centre is a mean and needn't be a level. Weight in a distant band can pull a mark far out, and the centre too.", "The shares of the highest filled and the lowest empty state are means over any states that are degenerate with them. Those within 0.3 eV can differ, since a flatter band nearby can outweigh that state.", "The rest of the states lies in shells that aren't named, such as most elements' outer s, or in no orbital, as between the atoms. Most metals' empty p shells aren't projected on, so their neighbours' counts and shares take in part of that weight.", "These states are calculated without spin–orbit coupling, which would split Bi 6p.", "The remaining notes are on the crystal's structure and ground state.", "Without spin–orbit coupling, the gap in r²SCAN of a compound of Pb, Bi or Po can be far wider than the real one, as it is in PbTe and Bi₂Te₃.", "With spin–orbit coupling a gap in r²SCAN is usually too narrow, so it needn't be nearer the real one than the gap without."], "values": {"filled_shells": {"Bi 6s": {"electrons_per_atom": 1.9, "centre_eV": -7.1, "lower_mark_eV": -9.2, "upper_mark_eV": -0.2}, "Bi 6p": {"electrons_per_atom": 0.9, "centre_eV": -3.95, "lower_mark_eV": -4.4, "upper_mark_eV": -3.3}, "F 2p": {"electrons_per_atom": 5.7, "centre_eV": -2.56, "lower_mark_eV": -4.1, "upper_mark_eV": -1.3}}, "shares_within_0.3_eV_of_the_valence_band_top_percent": {"F 2p": 73, "Bi 6s": 26, "the rest": 1}, "shares_within_0.3_eV_of_the_conduction_band_bottom_percent": {"Bi 6p": 77, "F 2p": 2, "the rest": 21}, "shares_of_the_highest_filled_state_percent": {"F 2p": 70, "Bi 6s": 30, "the rest": 1}, "shares_of_the_lowest_empty_state_percent": {"Bi 6p": 78, "the rest": 22}}, "structure": {"cell": {"a": 3.92, "c": 5.537}, "sites": [["Na", "1a", 0, 0, 0], ["Bi", "1d", 0.5, 0.5, 0.5], ["F", "4i", 0, 0.5, 0.2594]], "relaxed_in": "r²SCAN", "starting_structure": "a calculated one, made by putting other elements into a structure from the Materials Project or the Crystallography Open Database and relaxing it with the learned potential PET-OMat"}, "ground_state": {"method": "r²SCAN", "program": "our DFT code", "energy_above_hull_meV_per_atom": 15, "magnetic_order": "none"}, "notes_on_the_results": {"notes": ["The remaining notes are on the crystal's structure and ground state.", "The crystal lies 15 meV per atom above another structure of this formula, one from our own calculations in space group P3."]}, "run_times": {"this_property": ["Our DFT code, r²SCAN single point with density of states (6 atoms, 245 k-points, 1,960-point k-mesh for the density of states): 13 s on 4 vCPUs (AMD EPYC)."]}}